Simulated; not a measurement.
{"formula": "Cs2SrPuO6", "space_group": "Fm-3m", "property": "lattice thermal conductivity", "of": {"temperature_K": 300}, "method": {"name": "the phonons' Boltzmann equation with three-phonon, four-phonon and isotope scattering, and wave-like tunnelling between branches, on forces from r²SCAN", "program": "The DFT code, phono3py 4.13 and FourPhonon 1.3, with our own scripts for the force constants", "known_error": "In our test of r²SCAN near 300 K on 44 crystals that are bonded in three dimensions, it lay typically 13% above single crystals' measured values and 50% above polycrystals', and one in ten was off by a factor of 2."}, "notes": ["The crystal is taken as perfectly ordered, and any mixing of its elements on one kind of site, as in a solid solution, would usually lower the conductivity, and greatly if their masses differ widely.", "The conductivity is a mean over directions, for the perfect lattice as it is at 0 K, whether or not that survives to this temperature.", "The force constants were fitted to the forces in 52 randomly displaced supercells, with Born charges found by perturbation theory with r²SCAN.", "The strongest bonds set the cubic forces' share, which says little of a loosely held atom.", "The carriers' medians are weighted by the heat that each mode carries, and that of the free path needn't be the product of the other two. These medians follow whichever modes still carry the heat, so more scattering can raise them.", "Branches are counted from the lowest at each wavevector.", "The phonons' mesh has 729 wavevectors, and a listed mode's share of the heat is that of all its equivalent wavevectors together. The modes nearest Γ also stand for the longer waves that the mesh misses, so their shares, and those of the lowest frequencies, depend on the mesh.", "Tunnelling between branches is in the conductivity, and is left out of the shares of the heat and of the medians.", "Pu is taken as one isotope, and the defects that radioactive decay leaves in a real crystal, which lower its conductivity, are left out.", "Wavevectors q are in the reciprocal axes of the conventional cell.", "The vibrations are calculated without spin–orbit coupling, which can shift them with such heavy atoms.", "We haven't tested the vibrations of any compound of Np, Pu, Am or Cm against measurement.", "The remaining notes are on the crystal's structure and ground state.", "The ground state's two gaps alone don't show whether spin–orbit coupling has inverted the bands.", "Where empty 5f levels set the gap, that in r²SCAN can be far narrower than a hybrid functional's, and we haven't tested it against measurement.", "With spin–orbit coupling a gap in r²SCAN is usually too narrow, unless the bands are inverted, so it needn't be nearer the real one than the gap without."], "values": {"conductivity_W_per_m_K": 3.1, "isotopically_pure_conductivity_W_per_m_K": 3.1, "conductivity_in_100_nm_grains_W_per_m_K": 2.3, "frequency_below_which_heat_is_carried_in_100_nm_grains_cm-1": {"50%": 55, "90%": 424}, "percent_of_heat_by_the_lowest_three_branches_in_100_nm_grains": 60, "lattice_thermal_diffusivity_mm2_per_s": 1.6, "isochoric_heat_capacity_MJ_per_m3_K": 1.95, "heat_carriers": {"median_free_path_nm": 27, "median_speed_km_per_s": 2.1, "median_lifetime_ps": 13, "percent_of_heat_capacity_that_carries_half_the_heat": 1.2}, "frequency_below_which_heat_is_carried_cm-1": {"50%": 46, "90%": 298}, "percent_of_heat_by_frequency_cm-1": {"0 to 50": 54, "50 to 100": 28, "100 to 150": 6, "150 to 200": 1, "200 to 250": 0, "250 to 300": 1, "300 to 350": 2, "350 to 400": 0, "400 to 450": 3, "450 to 500": 3, "over 500": 2}, "percent_of_heat_by_branch": {"1": 23, "2": 22, "3": 25, "4": 0, "5": 0, "6": 1, "7 to 30": 29}, "modes_that_carry_the_most_heat": [{"branch": 3, "at": "q = (1/9, 1/9, 1/9)", "equivalent_wavevectors": 8, "frequency_cm-1": 28, "speed_km_per_s": 4.0, "lifetime_ps": 46, "percent_of_heat": 11.2}, {"branch": 1, "at": "q = (4/9, 2/9, 0)", "equivalent_wavevectors": 24, "frequency_cm-1": 40, "speed_km_per_s": 2.1, "lifetime_ps": 34, "percent_of_heat": 4.2}, {"branch": 1, "at": "q = (1/3, 1/9, 1/9)", "equivalent_wavevectors": 24, "frequency_cm-1": 30, "speed_km_per_s": 2.1, "lifetime_ps": 25, "percent_of_heat": 3.6}, {"branch": 3, "at": "q = (2/9, 2/9, 0)", "equivalent_wavevectors": 12, "frequency_cm-1": 46, "speed_km_per_s": 3.7, "lifetime_ps": 14, "percent_of_heat": 3.6}, {"branch": 1, "at": "q = (2/9, 2/9, 0)", "equivalent_wavevectors": 12, "frequency_cm-1": 26, "speed_km_per_s": 2.2, "lifetime_ps": 40, "percent_of_heat": 3.5}, {"branch": 3, "at": "q = (1/3, 1/9, 1/9)", "equivalent_wavevectors": 24, "frequency_cm-1": 53, "speed_km_per_s": 3.4, "lifetime_ps": 8.5, "percent_of_heat": 3.1}, {"branch": 2, "at": "q = (1/3, 1/9, 1/9)", "equivalent_wavevectors": 24, "frequency_cm-1": 31, "speed_km_per_s": 2.1, "lifetime_ps": 21, "percent_of_heat": 3.0}, {"branch": 3, "at": "q = (2/9, 0, 0)", "equivalent_wavevectors": 6, "frequency_cm-1": 34, "speed_km_per_s": 3.9, "lifetime_ps": 19, "percent_of_heat": 3.0}], "heat_capacity_weighted_anharmonic_linewidth_percent_of_frequency": 3.9, "that_linewidth_without_four_phonon_scattering_percent": 2.4, "cubic_forces_at_classical_thermal_displacements_percent_of_harmonic": 16, "four_phonon_percent_of_heat_carrying_phonons_scattering": 12, "tunnelling_percent_of_conductivity": 5}, "structure": {"cell": {"a": 9.016}, "sites": [["Cs", "8c", 0.25, 0.25, 0.25], ["Sr", "4a", 0, 0, 0], ["Pu", "4b", 0.5, 0.5, 0.5], ["O", "24e", 0.2814, 0, 0]], "relaxed_in": "r²SCAN", "starting_structure": "a calculated one from the Alexandria database"}, "ground_state": {"method": "r²SCAN", "program": "dft", "energy_above_hull_meV_per_atom": 54, "magnetic_order": "none"}, "notes_on_the_results": {"notes": ["The conductivity would be 17% higher without four-phonon scattering, and 1% higher in the relaxation-time approximation.", "Our own correction for the longest sound waves, which phono3py's mesh samples poorly, gives 12% of the conductivity.", "The grains' walls are taken to scatter every phonon. The conductivity in grains includes 0.15 W/(m K) of tunnelling, which was calculated again with the walls' scattering added to the modes' widths.", "Tunnelling isn't calculated again for the mean values without four-phonon scattering and with one isotope of each element, but is held at 0.15 W/(m K).", "By the fitted force constants, the lowest optical mode at Γ is 82 cm⁻¹, with 100% of its kinetic energy on Cs; and the lowest mode of the waves that double the cell, at L, is 58 cm⁻¹, moving the atoms mostly across the wavevector, with 59% of its kinetic energy on Cs, 30% on Pu and 11% on O. A mode can be low because its atoms are heavy, so these shares needn't show which atom is held most loosely.", "A separate calculation of its harmonic spectrum, by frozen waves, found no imaginary mode at its own wavevectors."]}, "run_times": {"this_property": ["Drawing of randomly displaced supercells: 1 s on 4 vCPUs (AMD EPYC).", "r²SCAN single point, 42 runs: from 26 s (30 atoms, 24 k-points) to 1.7 min (50 atoms, 9 k-points) on 16 vCPUs, summing to 37 min.", "r²SCAN single point, 14 runs: from 56 s (30 atoms, 12 k-points) to 2.6 min (40 atoms, 9 k-points) on 4 vCPUs (Intel Xeon), summing to 23 min.", "r²SCAN DFPT permittivity and Born charges with their ground state (10 atoms, 6×6×6 k-mesh, 6×6×6 k-mesh for the field's response in a reduced basis, 10×10×10 k-mesh for the sum of the electric susceptibility): 33 s on 16 vCPUs (AMD EPYC).", "phono3py and FourPhonon, phonon Boltzmann transport with three-phonon scattering and randomly sampled four-phonon processes, after a fit of force constants to given forces (10 atoms, 729 three-phonon q-points): 58 s on 16 vCPUs (AMD EPYC).", "Together these used 12 vCPU-hours."]}}